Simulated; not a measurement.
{"formula": "SrCoIrGe2", "space_group": "I-4m2", "property": "Mössbauer parameters", "of": {"nucleus": "193Ir"}, "method": {"name": "r²SCAN", "program": "dft", "known_error": "These runs use the DFT code's usual PAW data, as the ground state did."}, "notes": ["The hyperfine field rests on the calculated magnetic order, leaves out its orbital and dipolar parts, which can be as large, and isn't given as a value. It has hardly been tested at this nucleus, and may be several times off.", "Spin–orbit coupling is left out, which can move the gradients at and beside Ir. In our tests it moved some heavy elements' by next to nothing, and Bi's in Bi₂Se₃ by over half.", "The gradients are those of the magnetic state, whose order, uneven filling of the orbitals or slight distortion can give a site a gradient or an asymmetry that the structure's symmetry forbids.", "The remaining notes are on the crystal's structure and ground state.", "r²SCAN puts the magnetic metals Cr, Fe and Co too low in energy beside many of their compounds, so one that has been made can seem unstable, most of all where that element is among its competing phases."], "caution": "The crystal's structure or ground state is in some doubt; see the notes after the results.", "values": {"sites": {"Ir": {"isomer_shift_mm_per_s": -0.08, "quadrupole_splitting_mm_per_s": 0.45, "Vzz_1e21_V_per_m2": 2.86, "asymmetry": 0.3, "Vzz_axis": "along c", "contact_hyperfine_field_T": null}}}, "structure": {"cell": {"a": 4.108, "c": 10.894}, "sites": [["Sr", "2a", 0, 0, 0], ["Co", "2c", 0, 0.5, 0.25], ["Ir", "2d", 0, 0.5, 0.75], ["Ge", "4e", 0, 0, 0.3651]], "relaxed_in": "r²SCAN", "starting_structure": "a calculated one from the Open Quantum Materials Database"}, "ground_state": {"method": "r²SCAN", "program": "dft", "energy_above_hull_meV_per_atom": 12, "magnetic_order": "antiferromagnetic", "kind_of_order_is_decided_in_this_method": false}, "notes_on_the_results": {"notes": ["The parameters are for atoms at rest. Velocities are for the γ ray of 73 keV. The splitting has the sign of eQVzz, for the ground level's tabulated quadrupole moment Q of +751 mb (Stone, IAEA, INDC(NDS)-0833, 2021).", "At Ir the calculation gives a contact hyperfine field of size 3.0 T.", "By Löwdin's projections in the DFT code, Ir's d orbitals hold 8.10 electrons, and dxy + dx²−y² − (dxz + dyz)/2 − dz² is −0.13, with z along the axis of Vzz. These counts move charge from anions to cations, so they compare only between sites with like neighbours, and to about 0.03 electron. A positive imbalance makes Vzz more positive, but uneven p orbitals, which aren't counted, often outweigh it.", "The isomer shift is against Ir metal, from the density at the nucleus by a straight line that is fitted to the measured shifts of 7 sites. So few sites make the known error itself unsure, and five of them are complex ions, which we calculated in salts of our own choice.", "The remaining notes are on the crystal's structure and ground state.", "The magnetic order is undecided, since the lowest states are too close to rank with confidence. Only some starts reach its moments, and DFT often gives such a metal moments that the real one lacks, so this one's may not be real."]}, "run_times": {"this_property": ["r²SCAN single point with electric field gradients (10 atoms, 2,160 k-points, spin-polarised): 5.1 min on 16 vCPUs (Intel Xeon).", "r²SCAN single point with electric field gradients on a coarser k-mesh as a check (10 atoms, 1,152 k-points, spin-polarised): 6.5 min on 16 vCPUs (Intel Xeon).", "r²SCAN single point (10 atoms, 576 k-points, spin-polarised): 74 s on 16 vCPUs (AMD EPYC).", "Together these used 3.4 vCPU-hours."]}}